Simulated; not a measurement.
{"formula": "KAuSe2", "space_group": "P4/mbm", "property": "Mössbauer parameters", "of": {"nucleus": "197Au"}, "method": {"name": "r²SCAN+rVV10", "program": "dft", "known_error": "Those of linear gold(I) were 11 to 38% too small, and those of square-planar gold(III) up to 1.9 mm/s off, most of all where the measured one is near zero."}, "notes": ["Spin–orbit coupling is left out, which can move the gradients at and beside Au. In our tests it moved some heavy elements' by next to nothing, and Bi's in Bi₂Se₃ by over half."], "caution": "The crystal's structure or ground state is in some doubt; see the notes after the results.", "structure": {"cell": {"a": 7.643, "c": 3.679}, "sites": [["K", "2a", 0, 0, 0], ["Au", "2d", 0, 0.5, 0], ["Se", "4h", 0.155, 0.655, 0.5]], "relaxed_in": "r²SCAN+rVV10", "starting_structure": "a measured one from the Crystallography Open Database"}, "values": {"sites": {"Au": {"isomer_shift_mm_per_s": null, "quadrupole_splitting_mm_per_s": 2.39, "Vzz_1e21_V_per_m2": 22.0, "asymmetry": 0.39, "Vzz_axis": "at right angles to c"}}}, "ground_state": {"method": "r²SCAN+rVV10", "program": "dft", "energy_above_hull_meV_per_atom": 0, "magnetic_order": "none"}, "notes_on_the_results": {"notes": ["The parameters are for atoms at rest. Velocities are for the γ ray of 77.3 keV. The splitting has the sign of eQVzz, for the ground level's tabulated quadrupole moment Q of +547 mb (Stone, IAEA, INDC(NDS)-0833, 2021).", "At Au the isomer shift comes out as +2.23 mm/s.", "By Löwdin's projections in the DFT code, Au's d orbitals hold 9.46 electrons, and dxy + dx²−y² − (dxz + dyz)/2 − dz² is −0.40, with z along the axis of Vzz. These counts move charge from anions to cations, so they compare only between sites with like neighbours, and to about 0.03 electron. A positive imbalance makes Vzz more positive, but uneven p orbitals, which aren't counted, often outweigh it.", "The isomer shift is against a source in Pt, from the density at the nucleus by a straight line that is fitted to the measured shifts of 12 sites. It misses those by nearly a fifth of their range, so the shift isn't given as a value.", "The remaining notes are on the crystal's structure and ground state.", "Learned potentials relaxed some other structures of this formula and put them higher, and DFT didn't calculate them, so one may still be lower.", "At its size, the gap in r²SCAN+rVV10 is typically 20 to 40% too narrow, by our tests, and can be under half the real one."]}, "run_times": {"this_property": ["r²SCAN+rVV10 single point with electric field gradients (8 atoms, 180 k-points): 15 s on 4 vCPUs (Intel Xeon).", "r²SCAN+rVV10 single point (8 atoms, 180 k-points): 14 s on 4 vCPUs (AMD EPYC).", "Together these used 1.9 vCPU-minutes."]}}